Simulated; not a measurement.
{"material": "HfO2 with uncompensated vacancies on 3.12% of the O sites, as a (111) film at +2% biaxial strain", "series": ["HfO2 with n uncompensated anion vacancies, in a cell of 32 formula units, as a (111) film at +2% strain: the number n changes", "Fluorite oxides with 2 uncompensated anion vacancies, in a cell of 32 formula units, as a (111) film at +2% strain: the host changes", "HfO2 with 2 uncompensated anion vacancies, in a cell of 32 formula units, as a (111) film: the strain changes"], "method": "Plane-wave PAW DFT in our DFT code, with static nuclei, in a neutral periodic cell of 32 formula units, Hf32O62. Structures were searched with the learned potential PET-MAD, which also proposed the steps, and relaxed on r²SCAN+rVV10's forces at the k-point (¼, ¼, ¼). Values in r²SCAN, PBEsol and LDA are each relaxed again in that functional, on its own lattice, and HSE06's are single points on the r²SCAN+rVV10 structures. Energies, gaps and charges are taken on four k-points that include Γ, after a search for lower electronic states, which also tries spin in the main method, and in the others if the gap is narrow. A gap is between the last filled and the first empty level there, a defect's included. The smooth cutoff is centred at 570 eV, or 510 eV in HSE06. The film is a bulk cell with no surfaces, whose plane is held at this strain from the same composition's stress-free polar phase (positive is tensile). It can stretch and shear out of that plane. The polar phase's long axis is a, its polar and spacer layers alternate along b, and its polar axis is c. Space groups are those of the pure oxides. The starting state was tested for a plateau by relaxing its atoms further, towards 0.001 eV/Å, and then its cell if they moved, and any fall of over 0.5 meV per formula unit was kept. The reversed states and any minimum on a route weren't tested so. Coordinations are Hoppe's effective ones, with their weighted bond lengths. The dopants' and vacancies' sites aren't searched again in the reversed state, so it can differ in energy. Uniform reversal is a climbing elastic band on which the rows of anions along c are held in step, as is the ions' net shift along a and b. The atoms are otherwise free. A barrier is its top over the starting state. That top wasn't tested for a second unstable direction, so a lower way may lie beside it. The polarisation is half the charge that a reversal moves along c, by Berry phases. Those phases, and the images' and the reversed state's energies, are at (¼, ¼, ¼). The steepest slope is the field along c at which the band's own path would run downhill throughout. Nothing is relaxed in a field, so it only estimates the intrinsic coercive field. Real films switch by nuclei and moving walls, at lower fields. The free path holds no atoms, and its barrier depends on the cell's size. It was searched with PET-MAD, on which its way between the saddles rests. The other methods have only the saddle that is highest in the main one. PET-MAD would relax an uncompensated vacancy as a charged one, so it searched with those filled, and DFT refined the summits with them empty. So a path that begins at such a vacancy wasn't looked for.", "known_errors": ["The checks against measurements give mean differences, for r²SCAN+rVV10 unless another method is named. Our marks were set beforehand. A value's is in brackets, and changes between compositions or stresses have to be within 50% of their size, with 80% going the right way.", "The polarisation by the tetragonal route, against spontaneous ones inferred from Y-doped HfO2 films: 12% off on 3 values (mark 20%). This met our marks.", "That polarisation, against √3 times the remanent one of (111) HfO2 films with Ce, Y or Zr: 2.1 times as large on 5 values (mark 20%); the changes are 46% off; 2 of 2 go the right way. This missed our marks. A remanent value counts only the part of a film that is polar and switches.", "The steepest slope of a uniform reversal's energy against its polarisation, on the route where it's least, against the coercive fields along c of (111) HfO2 films with Ce, Y or Zr: 7.7 times as large on 5 values (mark 50%). This missed our marks. Films switch by nuclei and moving walls.", "Barriers have no measured values. Other dopants weren't checked, nor the effects of vacancies or strain.", "VASP's r²SCAN+rVV10 differs by 4% on 22 barriers (of 74 meV per formula unit on average).", "In undoped crystals, on 24 barriers (of 106 meV per formula unit on average), the differences from the RPA are 5% for r²SCAN+rVV10, 7% for r²SCAN, 5% for PBEsol, 9% for LDA and 12% for HSE06.", "The free path is searched twice, the second time harder, and the lower sound one is kept. ", "Our DFT code warns that the Berry phases' mesh is coarse, but 2×2×4 k-points changed 15 polarisations by 0.3% at most.", "Another quasi-random arrangement of the dopants changed 48 uniform barriers by 11% on average, and 37 meV per formula unit at most."], "doubts": ["Some of these results are doubtful; see the notes after them."], "starting_state": {"r²SCAN+rVV10": {"a_b_c_A": [5.277, 5.059, 5.059], "angles_deg": [91.4, 91.4, 91.3], "volume_per_cation_site_A3": 33.74, "by_element": {"Hf": {"coordination": 6.5, "bond_A": 2.138, "bader_charge_e": 2.65}, "O": {"coordination": 3.4, "bond_A": 2.138, "bader_charge_e": -1.37}}, "mean_anion_shifts_from_fluorite_A": {"tetragonal_along_a": 0.367, "polar_along_c": 0.281, "antipolar_along_c": 0.282}, "mean_stress_in_the_plane_GPa": 6.8}, "gap_eV": {"r²SCAN+rVV10": 1.5, "HSE06": 2.07}}, "uniform_reversal": {"by the tetragonal structure": {"motion": "The threefold oxygens go back through their fluorite sites, and the same layers end polar.", "barrier_meV_per_formula_unit": {"r²SCAN+rVV10": 67.4, "PBEsol": 62.9, "LDA": 67.0, "HSE06": 65.5}, "polarisation_uC_per_cm2": {"r²SCAN+rVV10": 49.9, "r²SCAN": 47.6, "PBEsol": 50.6, "LDA": 53.5}, "steepest_slope_as_a_field_there_and_back_MV_per_cm": {"r²SCAN+rVV10": [14.9, 16.0], "PBEsol": [14.3, 16.0], "LDA": [16.4, 17.1]}, "reversed_state's_energy_meV_per_formula_unit": {"r²SCAN+rVV10": 2.2, "r²SCAN": 2.5, "PBEsol": 2.0, "LDA": 2.0}, "no_field": "In r²SCAN the band takes another way, or is too irregular for one.", "r²SCAN+rVV10": {"tetragonal_minimum": "a distorted one, in which only 38% of the Hf and Zr that could have eight bonds keep them", "polarisation_normal_to_the_film_uC_per_cm2": 28.5, "anions'_mean_travel_against_the_cations_A": 0.561, "effective_charge_of_an_anion_over_that_travel_e": -1.93, "images": {"charge_switched_uC_per_cm2": [0.0, 7.2, 15.1, 23.5, 32.4, 45.1, 47.9, 51.0, 57.8, 68.1, 80.9, 91.0, 99.8], "energy_meV_per_formula_unit": [0.0, 10.7, 34.5, 55.7, 63.1, 55.9, 51.2, 56.1, 62.9, 67.4, 50.8, 18.4, 2.2], "largest_force_left_eV_per_A": 0.06}}, "top": {"r²SCAN+rVV10": {"a_b_c_A": [5.235, 5.07, 5.066], "angles_deg": [91.2, 91.8, 91.6], "volume_per_cation_site_A3": 33.58, "by_element": {"Hf": {"coordination": 6.0, "bond_A": 2.119, "bader_charge_e": 2.65}, "O": {"coordination": 3.1, "bond_A": 2.12, "bader_charge_e": -1.37}}, "mean_anion_shifts_from_fluorite_A": {"tetragonal_along_a": 0.322, "polar_along_c": -0.098, "antipolar_along_c": -0.089}, "mean_stress_in_the_plane_GPa": 2.9}, "gap_eV": {"r²SCAN+rVV10": 1.68, "HSE06": 2.26}}}, "with the layers changing roles": {"motion": "The spacer layers turn polar as the polar ones turn into spacers. Halfway is the Pbcn structure, or the tetragonal one where the antipolar shift vanishes.", "barrier_meV_per_formula_unit": {"r²SCAN+rVV10": 82.4, "r²SCAN": 59.3, "PBEsol": 79.9, "LDA": 115.8, "HSE06": 50.2}, "HSE06_along_the_band": {"about": "The r²SCAN+rVV10 top is image 8, where the start is 0. HSE06 was run on each inner image whose r²SCAN+rVV10 energy over the start is positive and exceeds 80% of HSE06's at that top, and its highest counts as its top. Its own path wasn't relaxed.", "energy_by_image_meV_per_formula_unit": {"3": 37.7, "4": 45.0, "5": 41.1, "6": 34.5, "7": 38.6, "8": 47.9, "9": 50.2, "10": 37.1}}, "another_way": "In r²SCAN+rVV10 this band keeps an antipolar shift halfway, as the Pbcn structure does. A second band to the same state, begun by the tetragonal structure, has a barrier of 64.2 meV per formula unit. So this route's other values aren't for the lowest way to that state. It's also under the other routes' barriers to reversal.", "polarisation_uC_per_cm2": {"r²SCAN+rVV10": 49.1, "r²SCAN": 46.7, "PBEsol": 49.9, "LDA": 53.0}, "steepest_slope_as_a_field_there_and_back_MV_per_cm": {"r²SCAN+rVV10": [16.1, 13.2], "r²SCAN": [12.8, 10.2], "PBEsol": [15.8, 12.8], "LDA": [20.4, 17.1]}, "reversed_state's_energy_meV_per_formula_unit": {"r²SCAN+rVV10": 16.8, "r²SCAN": 17.1, "PBEsol": 15.5, "LDA": 14.3}, "antipolar_shift_near_halfway_A": {"r²SCAN+rVV10": 0.31, "r²SCAN": 0.33, "PBEsol": 0.31, "LDA": 0.29}, "r²SCAN+rVV10": {"polarisation_normal_to_the_film_uC_per_cm2": 28.1, "anions'_mean_travel_against_the_cations_A": 0.537, "effective_charge_of_an_anion_over_that_travel_e": -1.99, "images": {"charge_switched_uC_per_cm2": [0.0, 6.1, 13.6, 21.8, 30.0, 38.2, 45.7, 54.0, 61.5, 71.2, 81.4, 90.8, 98.3], "energy_meV_per_formula_unit": [0.0, 8.5, 32.0, 57.7, 74.1, 78.9, 77.7, 79.8, 82.4, 74.5, 51.5, 26.4, 16.8], "largest_force_left_eV_per_A": 0.07}}, "top": {"r²SCAN+rVV10": {"a_b_c_A": [5.468, 5.001, 5.151], "angles_deg": [91.0, 88.3, 89.7], "volume_per_cation_site_A3": 35.19, "by_element": {"Hf": {"coordination": 5.7, "bond_A": 2.093, "bader_charge_e": 2.66}, "O": {"coordination": 2.9, "bond_A": 2.093, "bader_charge_e": -1.37}}, "mean_anion_shifts_from_fluorite_A": {"tetragonal_along_a": 0.464, "polar_along_c": -0.066, "antipolar_along_c": 0.291}, "mean_stress_in_the_plane_GPa": 2.8}, "gap_eV": {"r²SCAN+rVV10": 1.75, "HSE06": 2.34}}}, "across the cation planes": {"motion": "The threefold oxygens go on through a plane of cations, by the Pbcm structure. That moves charge the opposite way to the other two routes.", "barrier_meV_per_formula_unit": {"r²SCAN+rVV10": 170.5, "r²SCAN": 184.8, "PBEsol": 168.4, "LDA": 164.8, "HSE06": 201.9}, "polarisation_uC_per_cm2": {"r²SCAN+rVV10": 70.2, "r²SCAN": 71.9, "PBEsol": 69.7, "LDA": 68.8}, "steepest_slope_as_a_field_there_and_back_MV_per_cm": {"r²SCAN+rVV10": [17.2, 17.2], "r²SCAN": [18.0, 18.0], "PBEsol": [17.3, 17.3], "LDA": [17.7, 17.7]}, "reversed_state's_energy_meV_per_formula_unit": {"r²SCAN+rVV10": 0.0, "r²SCAN": 0.0, "PBEsol": 0.0, "LDA": 0.0}, "r²SCAN+rVV10": {"polarisation_normal_to_the_film_uC_per_cm2": 40.1, "anions'_mean_travel_against_the_cations_A": 0.744, "effective_charge_of_an_anion_over_that_travel_e": -2.05, "images": {"charge_switched_uC_per_cm2": [0.0, 7.9, 19.2, 34.2, 51.6, 70.3, 89.1, 106.5, 121.3, 132.6, 140.5], "energy_meV_per_formula_unit": [0.0, 10.7, 46.0, 99.6, 149.4, 170.0, 149.0, 99.0, 45.9, 10.8, 0.0], "largest_force_left_eV_per_A": 0.05}}, "top": {"r²SCAN+rVV10": {"a_b_c_A": [5.325, 5.008, 4.959], "angles_deg": [93.2, 91.9, 91.3], "volume_per_cation_site_A3": 32.98, "by_element": {"Hf": {"coordination": 5.9, "bond_A": 2.124, "bader_charge_e": 2.64}, "O": {"coordination": 3.0, "bond_A": 2.112, "bader_charge_e": -1.36}}, "mean_anion_shifts_from_fluorite_A": {"tetragonal_along_a": 0.373, "polar_along_c": 0.64, "antipolar_along_c": 0.64}, "mean_stress_in_the_plane_GPa": 8.4}, "gap_eV": {"r²SCAN+rVV10": 1.91, "HSE06": 2.47}}}}, "easiest_uniform_route": {"r²SCAN+rVV10": "with the layers changing roles", "note": "r²SCAN+rVV10 counts the second band with the layers changing roles. The other methods have only the first bands."}, "lowest_free_path_found": {"search": "PET-MAD relaxed 14 paths, towards 3 reversed states. The one that was kept, by its r²SCAN+rVV10 top, began as the route across the cation planes, taken by single rows of oxygen. It has 7 high summits in PET-MAD, of which r²SCAN+rVV10 refined 1. No path began from the second, lower band with the layers changing roles, which might have led to a lower one.", "barrier_meV_per_formula_unit": {"r²SCAN+rVV10": 27.8, "HSE06": 37.9}, "PET-MAD": {"deepest_well_on_the_way_under_both_polar_states_meV_per_formula_unit": 4}, "r²SCAN+rVV10": {"barrier_eV_per_cell": 0.89, "barrier_over_the_lowest_uniform_one": 0.43, "rows_of_oxygen_at_the_top": {"under a fifth of the way": 4, "on their way": 4, "over four fifths of the way": 0}}, "top": {"r²SCAN+rVV10": {"a_b_c_A": [5.306, 5.008, 5.029], "angles_deg": [92.3, 91.4, 91.5], "volume_per_cation_site_A3": 33.36, "by_element": {"Hf": {"coordination": 6.4, "bond_A": 2.133, "bader_charge_e": 2.65}, "O": {"coordination": 3.4, "bond_A": 2.131, "bader_charge_e": -1.37}}, "mean_anion_shifts_from_fluorite_A": {"tetragonal_along_a": 0.35, "polar_along_c": 0.532, "antipolar_along_c": 0.527}, "mean_stress_in_the_plane_GPa": 4.9}, "gap_eV": {"r²SCAN+rVV10": 1.64, "HSE06": 2.21}}}, "changes": {"from": "HfO2 with uncompensated vacancies on 3.12% of the O sites, as a (111) film at 0% biaxial strain", "the barrier to uniform reversal by the tetragonal structure, in meV per formula unit": {"r²SCAN+rVV10": -14.8, "PBEsol": -15.3, "LDA": -9.4, "HSE06": -10.5, "methods_agree_on_the_sign": "yes among these, but there is no value in r²SCAN"}, "the barrier to uniform reversal with the layers changing roles, in meV per formula unit": {"r²SCAN+rVV10": -20.5, "r²SCAN": -20.5, "PBEsol": -16.0, "HSE06": -19.9, "methods_agree_on_the_sign": "yes among these, but there is no value in LDA", "note": "The other case's record lists a doubt on this."}, "the barrier to uniform reversal across the cation planes, in meV per formula unit": {"r²SCAN+rVV10": 17.1, "r²SCAN": 16.5, "PBEsol": 15.3, "LDA": 17.4, "HSE06": 18.4, "methods_agree_on_the_sign": "yes"}, "the barrier on the lowest free path found, in meV per formula unit": {"r²SCAN+rVV10": -25.8, "HSE06": -14.2, "methods_agree_on_the_sign": "yes among these, but there is no value in r²SCAN, PBEsol and LDA"}, "the polarisation that reverses by the tetragonal structure, in μC/cm²": {"r²SCAN+rVV10": -5.4, "r²SCAN": -5.6, "PBEsol": -5.2, "LDA": -4.8, "methods_agree_on_the_sign": "yes"}, "the polarisation that reverses across the cation planes, in μC/cm²": {"r²SCAN+rVV10": 3.3, "r²SCAN": 3.7, "PBEsol": 3.3, "LDA": 2.9, "methods_agree_on_the_sign": "yes"}}, "r²SCAN+rVV10_structure_at_the_top_by_the_tetragonal_structure": {"cell_A": [[10.469, -0.092, -0.12], [-0.201, 10.138, -0.12], [-0.201, -0.092, 10.13]], "fractional_positions": {"Hf": "0.9918 0.9987 0.0218; 0.9992 0.9980 0.5268; 0.9997 0.2518 0.2783; 0.0125 0.2424 0.7750; 0.9931 0.5014 0.0255; 0.9996 0.4977 0.5283; 0.0017 0.7494 0.2788; 0.0130 0.7403 0.7725; 0.2430 0.0034 0.2675; 0.2643 0.0019 0.7815; 0.2387 0.2430 0.0342; 0.2455 0.2453 0.5239; 0.2506 0.4962 0.2754; 0.2622 0.5028 0.7805; 0.2418 0.7470 0.0319; 0.2450 0.7463 0.5223; 0.4913 0.0210 0.0384; 0.4884 0.0037 0.5290; 0.5048 0.2560 0.2708; 0.5081 0.2553 0.7821; 0.4940 0.5161 0.0343; 0.4887 0.5033 0.5317; 0.5147 0.7595 0.2746; 0.5082 0.7573 0.7805; 0.7535 0.9984 0.2644; 0.7566 0.9925 0.7598; 0.7520 0.2403 0.0136; 0.7377 0.2400 0.5207; 0.7506 0.4969 0.2674; 0.7554 0.4922 0.7623; 0.7502 0.7392 0.0142; 0.7388 0.7388 0.5218", "O": "0.0946 0.1177 0.3928; 0.1507 0.1119 0.6516; 0.1040 0.1161 0.9065; 0.0921 0.3597 0.1297; 0.1552 0.3631 0.3847; 0.0894 0.3528 0.6260; 0.1675 0.3571 0.8770; 0.1452 0.6176 0.1521; 0.0935 0.6205 0.4000; 0.1504 0.6124 0.6508; 0.1038 0.6135 0.9004; 0.0934 0.8712 0.1349; 0.1589 0.8609 0.3814; 0.0895 0.8538 0.6255; 0.1678 0.8572 0.8797; 0.3414 0.1104 0.4086; 0.3985 0.1290 0.6593; 0.3540 0.1362 0.9147; 0.3472 0.3776 0.1440; 0.4037 0.3654 0.3972; 0.3415 0.3824 0.6404; 0.4187 0.3965 0.8853; 0.3926 0.6335 0.1621; 0.3394 0.6052 0.4182; 0.4000 0.6279 0.6612; 0.3528 0.6371 0.9117; 0.3436 0.8947 0.1351; 0.4075 0.8609 0.3986; 0.3418 0.8832 0.6407; 0.4190 0.8967 0.8848; 0.6473 0.1328 0.1487; 0.5892 0.1199 0.3977; 0.6464 0.1149 0.6464; 0.6010 0.1214 0.9011; 0.5932 0.3815 0.1414; 0.6598 0.3664 0.3848; 0.5928 0.3635 0.6366; 0.6677 0.3627 0.8817; 0.6480 0.6315 0.1493; 0.5910 0.6197 0.3992; 0.6471 0.6146 0.6478; 0.5998 0.6212 0.9017; 0.5937 0.8811 0.1374; 0.6651 0.8666 0.3820; 0.5924 0.8631 0.6314; 0.6712 0.8581 0.8740; 0.9036 0.1346 0.1358; 0.8421 0.1470 0.3811; 0.8986 0.1295 0.6373; 0.8533 0.1245 0.8873; 0.8410 0.3880 0.1270; 0.9103 0.4021 0.3715; 0.8428 0.3828 0.6248; 0.9149 0.3776 0.8796; 0.8986 0.6368 0.1349; 0.8423 0.6475 0.3806; 0.8971 0.6296 0.6373; 0.8538 0.6242 0.8880; 0.8392 0.8899 0.1212; 0.9138 0.9024 0.3670; 0.8427 0.8849 0.6193; 0.9171 0.8795 0.8725"}}, "notes_on_the_results": {"doubts": ["In r²SCAN the band by the tetragonal structure settled on another way than in r²SCAN+rVV10, so its top (65.4 meV per formula unit) isn't counted as this route's barrier.", "r²SCAN+rVV10 found no saddle near the free path's top, which was only relaxed across PET-MAD's path, and wasn't relaxed in other functionals.", "The free path's top lies at 2.18 eV a cell in PET-MAD and 0.88 in r²SCAN+rVV10, where an atom has moved 0.80 Å from the path. So the search is a poor guide here, and it wasn't tested that this saddle still joins the two states."]}, "run_times": ["tighter r²SCAN+rVV10 relaxations of the phases in our DFT code, 7 runs (94 atoms): 65 to 177 s each on 8 vCPUs (AMD EPYC, Intel Xeon).", "one route's r²SCAN+rVV10 relaxations and elastic bands in our DFT code, with starts and steps from PET-MAD, 5 runs (94 atoms): 1,235 to 3,883 s each on 8 vCPUs (AMD EPYC, Intel Xeon).", "a search for paths with PET-MAD, and its r²SCAN+rVV10 saddles in our DFT code, 2 runs (94 atoms): 2,473 to 3,583 s each on 16 vCPUs (Intel Xeon).", "r²SCAN+rVV10 single points in our DFT code, with a search for lower electronic states and Bader charges (94 atoms): 5,650 s on 8 vCPUs (AMD EPYC 9755).", "the phases, bands and saddle relaxed again in r²SCAN, in our DFT code, with steps from PET-MAD (94 atoms): 13,271 s on 8 vCPUs (Intel Xeon).", "tighter r²SCAN relaxations of the phases in our DFT code (94 atoms): 460 s on 8 vCPUs (AMD EPYC).", "r²SCAN single points in our DFT code, with a search for lower electronic states (94 atoms): 1,018 s on 8 vCPUs (AMD EPYC).", "the phases, bands and saddle relaxed again in PBEsol, in our DFT code, with steps from PET-MAD (94 atoms): 2,705 s on 8 vCPUs (Intel Xeon).", "tighter PBEsol relaxations of the phases in our DFT code (94 atoms): 440 s on 8 vCPUs (Intel Xeon).", "PBEsol single points in our DFT code, with a search for lower electronic states (94 atoms): 442 s on 8 vCPUs (Intel Xeon).", "the phases, bands and saddle relaxed again in LDA, in our DFT code, with steps from PET-MAD (94 atoms): 6,389 s on 8 vCPUs (Intel Xeon).", "tighter LDA relaxations of the phases in our DFT code (94 atoms): 394 s on 8 vCPUs (Intel Xeon).", "LDA single points in our DFT code, with a search for lower electronic states (94 atoms): 234 s on 8 vCPUs (AMD EPYC).", "HSE06 single points in our DFT code, with a search for lower electronic states, 2 runs (94 atoms): 140 to 244 s each on one H100.", "r²SCAN+rVV10 single points in our DFT code, with a search for lower electronic states and Berry phases (94 atoms): 6,138 s on 8 vCPUs (Intel Xeon).", "r²SCAN single points in our DFT code, with a search for lower electronic states and Berry phases (94 atoms): 4,669 s on 8 vCPUs (Intel Xeon).", "PBEsol single points in our DFT code, with a search for lower electronic states and Berry phases (94 atoms): 931 s on 8 vCPUs (Intel Xeon).", "LDA single points in our DFT code, with a search for lower electronic states and Berry phases (94 atoms): 633 s on 8 vCPUs (AMD EPYC).", "r²SCAN+rVV10 single points in our DFT code, with a search for lower electronic states (94 atoms): 364 s on 8 vCPUs (Intel Xeon)."]}